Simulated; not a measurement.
{"formula": "PtSnS", "space_group": "Pca2_1", "property": "phonon spectrum", "method": {"name": "harmonic phonons by finite displacements in r²SCAN", "program": "The DFT code for the forces and phonopy 4.13 for the interpolation, with our own scripts for the force constants and sums", "known_error": "In our tests of r²SCAN on insulators without moments, the highest optical frequency at Γ, without any longitudinal shift, was typically 1.3% from the measured one (91 crystals) and the entropy at 298 K 1.2% (62), with nine in ten within about 6 and 4%, but one soft polar mode was 30% too low."}, "notes": ["The force constants are from frozen waves at 8 distinct wavevectors, on a superlattice that is at least 12 Å across.", "The LO–TO splitting is from Born charges and ε∞ found by perturbation theory with r²SCAN.", "The sums over the modes are given whether or not the crystal survives to each temperature, and leave out anharmonicity and thermal expansion.", "An instability between the calculated wavevectors could be missed, as could a weak one to a uniform strain.", "The Debye temperature is that of a Debye spectrum with the same mean frequency, and can lie far from the usual one, which rests on the sound waves.", "The dispersion's lines are in the reciprocal axes of the conventional cell, and run from Γ up to the wave that doubles the primitive cell. A point with * is interpolated, which is least sure for the lowest branches, and can make a real mode imaginary. At ζ = 0 the longitudinal modes have their shift for that direction.", "Wavevectors q are in the reciprocal axes of the conventional cell.", "The values leave out spin–orbit coupling."], "values": {"has_imaginary_modes": false, "highest_frequency_cm-1": 332, "optical_frequencies_at_gamma_cm-1": [88, 88, 91, 92, 95, 100, 125, 127, 128, 150, 152, 153, 155, 173, 175, 180, 184, 187, 208, 210, 210, 248, 262, 262, 262, 271, 287, 290, 290, 313, 327, 328, 330], "frequencies_at_zone_boundary_cm-1": {"q = (0, 1/2, 0)": [56, 56, 65, 70, 94, 96, 100, 112, 113, 123, 124, 128, 138, 141, 143, 148, 179, 180, 182, 189, 190, 208, 208, 214, 241, 259, 265, 275, 284, 288, 288, 292, 314, 328, 328, 331], "q = (1/2, 0, 0)": [58, 58, 64, 64, 98, 98, 104, 104, 112, 112, 121, 121, 142, 142, 148, 148, 181, 181, 186, 186, 199, 199, 213, 213, 251, 251, 269, 269, 282, 282, 290, 290, 321, 321, 328, 328], "q = (0, 0, 1/2)": [61, 61, 61, 61, 100, 100, 102, 102, 114, 114, 116, 116, 145, 145, 149, 149, 179, 179, 185, 185, 205, 205, 211, 211, 255, 255, 267, 267, 276, 276, 292, 292, 320, 320, 330, 330], "q = (1/2, 1/2, 0)": [71, 71, 83, 83, 94, 94, 105, 105, 114, 114, 125, 125, 136, 136, 140, 140, 179, 179, 192, 192, 193, 193, 212, 212, 260, 260, 277, 277, 282, 282, 291, 291, 324, 324, 330, 330], "q = (0, 1/2, 1/2)": [76, 76, 80, 80, 94, 94, 101, 101, 115, 115, 124, 124, 140, 140, 140, 140, 181, 181, 182, 182, 202, 202, 210, 210, 263, 263, 269, 269, 281, 281, 296, 296, 324, 324, 330, 330], "q = (1/2, 0, 1/2)": [83, 83, 83, 83, 89, 89, 89, 89, 118, 118, 118, 118, 142, 142, 142, 142, 181, 181, 181, 181, 209, 209, 209, 209, 269, 269, 269, 269, 286, 286, 286, 286, 326, 326, 326, 326], "q = (1/2, 1/2, 1/2)": [86, 86, 86, 86, 93, 93, 93, 93, 115, 115, 115, 115, 142, 142, 142, 142, 176, 176, 176, 176, 207, 207, 207, 207, 274, 274, 274, 274, 291, 291, 291, 291, 331, 331, 331, 331]}, "dispersion_cm-1": {"(ζ, 0, 0)": {"ζ = 0": [0, 0, 0, 88, 88, 91, 94, 95, 100, 125, 127, 128, 150, 152, 153, 157, 173, 180, 184, 187, 192, 208, 211, 213, 248, 262, 262, 268, 271, 287, 290, 290, 313, 327, 328, 330], "ζ = 1/4*": [32, 33, 62, 80, 85, 95, 99, 100, 102, 120, 123, 127, 145, 147, 150, 154, 178, 182, 183, 188, 194, 204, 213, 213, 250, 257, 262, 271, 273, 287, 289, 291, 316, 325, 328, 329], "ζ = 1/2": [58, 58, 64, 64, 98, 98, 104, 104, 112, 112, 121, 121, 142, 142, 148, 148, 181, 181, 186, 186, 199, 199, 213, 213, 251, 251, 269, 269, 282, 282, 290, 290, 321, 321, 328, 328]}, "(0, ζ, 0)": {"ζ = 0": [0, 0, 0, 88, 90, 91, 92, 95, 100, 125, 127, 128, 150, 153, 155, 155, 173, 175, 180, 184, 187, 210, 211, 221, 248, 262, 262, 262, 271, 287, 290, 293, 313, 328, 328, 330], "ζ = 1/4*": [32, 33, 63, 82, 86, 92, 95, 102, 103, 124, 127, 128, 146, 147, 149, 152, 175, 178, 183, 185, 189, 208, 210, 218, 245, 261, 264, 268, 278, 286, 291, 291, 313, 328, 328, 330], "ζ = 1/2": [56, 56, 65, 70, 94, 96, 100, 112, 113, 123, 124, 128, 138, 141, 143, 148, 179, 180, 182, 189, 190, 208, 208, 214, 241, 259, 265, 275, 284, 288, 288, 292, 314, 328, 328, 331]}, "(0, 0, ζ)": {"ζ = 0": [0, 0, 0, 88, 91, 91, 92, 95, 100, 125, 127, 128, 150, 152, 155, 155, 175, 178, 184, 187, 197, 208, 210, 211, 251, 262, 262, 265, 271, 287, 290, 290, 313, 327, 328, 330], "ζ = 1/4*": [32, 33, 62, 82, 84, 95, 96, 96, 106, 120, 123, 125, 148, 148, 152, 152, 177, 179, 185, 186, 201, 209, 209, 211, 252, 259, 263, 267, 270, 286, 289, 291, 315, 326, 328, 330], "ζ = 1/2": [61, 61, 61, 61, 100, 100, 102, 102, 114, 114, 116, 116, 145, 145, 149, 149, 179, 179, 185, 185, 205, 205, 211, 211, 255, 255, 267, 267, 276, 276, 292, 292, 320, 320, 330, 330]}}, "density_of_states": {"bin_width_cm-1": 20, "percent_of_modes": [0, 1, 2, 5, 12, 8, 7, 9, 4, 9, 9, 0, 3, 11, 9, 2, 10]}, "mean_frequency_cm-1": 188, "mean_frequency_by_element_cm-1": {"Pt": 128, "Sn": 156, "S": 281}, "debye_temperature_of_the_mean_frequency_K": 361, "widest_gap_cm-1": 20, "branch_groups": [{"branches": 16, "range_cm-1": [0, 157], "kinetic_energy_percent": {"Pt": 59, "Sn": 37}}, {"branches": 8, "range_cm-1": [173, 221], "kinetic_energy_percent": {"Sn": 70, "Pt": 28}}, {"branches": 8, "range_cm-1": [241, 296], "kinetic_energy_percent": {"S": 94}}, {"branches": 4, "range_cm-1": [313, 332], "kinetic_energy_percent": {"S": 91}}], "zero_point_energy_meV_per_atom": 35.0, "vibrational_free_energy_meV_per_atom": {"50 K": 35, "100 K": 31, "200 K": 14, "298 K": -13, "600 K": -140, "1000 K": -368}, "vibrational_entropy_J_per_K_mol_atoms": {"50 K": 2.9, "100 K": 9.9, "200 K": 22.5, "298 K": 31.3, "600 K": 48.0, "1000 K": 60.6}, "isochoric_heat_capacity_J_per_K_mol_atoms": {"50 K": 6.3, "100 K": 14.4, "200 K": 21.1, "298 K": 23.0, "600 K": 24.4, "1000 K": 24.8}, "isochoric_specific_heat_at_298_K_J_per_g_K": 0.2, "mean_on_site_force_constant_N_per_m": {"Pt": 217, "Sn": 192, "S": 154}, "rms_displacement_along_one_axis_at_298_K_Å": {"Pt": 0.063, "Sn": 0.068, "S": 0.07}, "rms_displacement_along_one_axis_at_0_K_Å": {"Pt": 0.028, "Sn": 0.033, "S": 0.045}, "rms_displacement_by_axis_at_298_K_Å": {"Pt": {"a": 0.063, "b": 0.061, "c": 0.064}, "Sn": {"a": 0.068, "b": 0.069, "c": 0.069}, "S": {"a": 0.07, "b": 0.069, "c": 0.071}}}, "structure": {"cell": {"a": 6.165, "b": 6.174, "c": 6.144}, "sites": [["Pt", "4a", 0.0072, 0.2359, 0], ["Sn", "4a", 0.1163, 0.6334, 0.1131], ["S", "4a", 0.1196, 0.1277, 0.3787]], "relaxed_in": "r²SCAN", "starting_structure": "a calculated one from the Open Quantum Materials Database"}, "ground_state": {"method": "r²SCAN", "program": "dft", "energy_above_hull_meV_per_atom": 0, "magnetic_order": "none"}, "notes_on_the_results": {"notes": ["The optical frequencies at Γ are without the shift of the longitudinal modes, which takes none above the highest.", "The zone's boundary is listed only where a wave doubles the cell. The softest mode there has 50% of its kinetic energy on Pt and 46% on Sn, and moves the atoms mostly along c. Sn moves furthest.", "The remaining notes are on the crystal's structure and ground state.", "At its size, the gap in r²SCAN is typically 20 to 40% too narrow, by our tests, and can be under half the real one."]}, "run_times": {"this_property": ["r²SCAN single point (12 atoms, 256 k-points): 64 s on 4 vCPUs (AMD EPYC).", "r²SCAN single point, 81 runs: from 22 s (12 atoms, 256 k-points) to 72 s (24 atoms, 128 k-points) on 16 vCPUs (AMD EPYC), summing to 67 min.", "r²SCAN DFPT permittivity and Born charges with their ground state (12 atoms, 96 k-points, 8×8×8 k-mesh for the density and further k-points of its own for the field's response): 3.1 min on 16 vCPUs (AMD EPYC).", "phonopy, phonon spectrum and thermal properties from given force constants (12 atoms): 4 s on 4 vCPUs (Intel Xeon).", "phonopy, phonon density of states from given force constants (12 atoms): 2 s on 4 vCPUs (Intel Xeon).", "phonopy, phonon dispersion from given force constants (12 atoms): 1 s on 4 vCPUs (Intel Xeon).", "Together these used 19 vCPU-hours."]}}